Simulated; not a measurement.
{"formula": "CaCr(CO3)2", "space_group": "P-1", "property": "magnetocrystalline anisotropy and orbital moments", "method": {"name": "r²SCAN with spin–orbit coupling, in the projected form, by second variation", "program": "dft", "known_error": "Our tests hardly cover such a crystal, and so don't give its error. r²SCAN has no unique form for spins that can tilt. On 60 random magnets with small cells, in the DFT code but with older PAW data and coarser k-meshes, the spin–orbit part in its multicollinear form, which we trust less, differed from the projected form's by a median of 21%, and had the other sign for 6. In the projected form, second variation came within 10% of self-consistent runs for 56 of the 58 of those that had both."}, "notes": ["Spin–orbit coupling is added to the collinear state by second variation. In r²SCAN the spin moments within atomic spheres are Cr ±3.15 μB. This calculation leaves out the U, so its moments and gap differ from the ground state's. Without spin–orbit coupling, and on a rough k-mesh, the gap is about 1.5 eV.", "None of the insulators with first-row d³ or high-spin d⁵ ions that we set against measurement had a measured anisotropy over 0.3 meV per magnetic atom. Where the calculated one was larger, PBE and r²SCAN have differed by as much as a factor of two or three.", "The anisotropy is for 0 K, and includes the dipolar energy. We haven't tested the orbital moments against measurements.", "The remaining notes are on the crystal's structure and ground state.", "In our tests on oxides, the gap in r²SCAN with a U missed measured ones by 0.5 eV on average, and was about as often too wide as too narrow.", "r²SCAN+U can choose the wrong magnetic order, or give one to a crystal that really has none."], "caution": "Some of these results are doubtful; see the notes after them.", "values": {"anisotropy_constant_MJ_per_m3": 0.56, "anisotropy_energy_meV_per_magnetic_atom": 0.39, "easy_axis": "[0.93 1 0.45]", "hard_axis": "[1 −0.80 1]", "direction_is_clear_of_the_known_error": null, "orbital_moments_μB": {"spins along [0.93 1 0.45]": {"Cr": -0.033}, "spins along [1 −0.03 −0.83]": {"Cr": -0.011}}}, "structure": {"cell": {"a": 4.719, "b": 4.952, "c": 5.954, "alpha": 91.68, "beta": 110.49, "gamma": 117.64}, "sites": [["Ca", "1a", 0, 0, 0], ["Cr", "1g", 0, 0.5, 0.5], ["C", "2i", 0.5014, 0.7264, 0.2636], ["O", "2i", 0.2381, 0.4813, 0.2745], ["O", "2i", 0.234, 0.2949, 0.7341], ["O", "2i", 0.4998, 0.0205, 0.757]], "relaxed_in": "r²SCAN+U (U = 1 eV on Cr)", "starting_structure": "a calculated one from the Alexandria database"}, "ground_state": {"method": "r²SCAN+U", "program": "dft", "energy_above_hull_meV_per_atom": 74, "magnetic_order": "antiferromagnetic"}, "notes_on_the_results": {"notes": ["In the calculated order, spins are parallel out to 4.72 Å, and opposed in all of the Cr–Cr pairs at 4.95 Å and in all at 5.01 Å. The real crystal's pattern can be another.", "These values may be far off, even in sign, since it is an insulator whose Cr has 4 of one spin's d orbitals, and none of the other's, over 80% full.", "The easiest direction comes out as [0.93 1 0.45]. Spins along [1 −0.03 −0.83] cost 0.393 meV per magnetic atom more, and along [1 −0.80 1], the hardest, 0.418. The barrier between the first two is K = 0.56 MJ/m³.", "In meV per magnetic atom, the energy along [1 −0.03 −0.83] less that along [0.93 1 0.45] is made of +0.43 from spin–orbit coupling in second variation and −0.03 from the dipolar fields between the atoms (without a sample's shape). Half the change in each element's spin–orbit energy is Ca +0.00, Cr +0.43, C +0.00, O +0.00. That splits what two elements cause together equally between them, and would add up to the first part if second order were exact.", "Orbital moments are means over a site's atoms, projected on orthogonalised (Löwdin) atomic orbitals, in second variation, and positive where parallel to the atom's spin.", "The dipolar part is summed over the spin density of the run without spin–orbit coupling. It leaves out each atom's field on itself, taking an atom to be all the points that lie nearest to it. With touching spheres as the atoms, it would be −0.01 meV per magnetic atom, in place of −0.03.", "In its projected form, r²SCAN sees the spin density only along the direction that is being tested, so a tilt of the spins away from that direction has no exchange field.", "The finest k-mesh has 384 points, with a smearing of 0.05 eV. The directions are compared by their free energies at that smearing. The PAW data and the cutoff, of 594 eV, are the defaults of the DFT code."]}, "run_times": {"this_property": ["r²SCAN single point (20 atoms, 48 k-points, spin-polarised): 33 s on 4 vCPUs (Intel Xeon).", "NumPy and SciPy, dipolar sum over the spin density: 14 s on 4 vCPUs (Intel Xeon).", "r²SCAN single point with force-theorem magnetic anisotropy, continued from the converged state, 2 runs (20 atoms, 48 k-points, spin-polarised): 2.6 min and 8.5 min (384-point k-mesh for the non-self-consistent bands) on 4 vCPUs (Intel Xeon).", "Together these used 47 vCPU-minutes."]}}